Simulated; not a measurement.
{"formula": "ZrI3", "space_group": "Pmmn", "property": "cell", "units": {"volume": "Å³ per atom", "a": "Å", "b": "Å", "c": "Å"}, "notes": ["A calculated cell leaves out zero-point and thermal expansion, unless its method names them.", "The starting structure is a calculated one from the Materials Project, with 16 atoms in the primitive cell.", "An early structure has it in P6₃/mcm. This is the later one, in Pmmn, with Zr in pairs.", "A method without structure_from relaxed the crystal itself. Its time sums all of its runs on this crystal, with any search of magnetic orders. A method with structure_from starts from that ground state, whose runs its time leaves out, and so does one with relaxed_again_from, which then relaxes the crystal by its own method. Runs on elements and free atoms, which many crystals share, are mostly left out too. Machines differ, so like runs' times can differ severalfold. K-points are counted before symmetry."], "caution": "Some of these results are doubtful; see the notes after them.", "calculated": {"learned potentials": [{"method": "MACE-MPA-0 (a learned potential that was trained on PBE), at its own relaxed structure and not DFT's", "program": "UPET 0.3.1; MACE 0.3.16; ASE 3.30", "calculation": "a look by learned potentials", "qualified_as": {"volume": "in space group P6_3/mcm"}, "notes": ["If its parts are held together only weakly, the volume can be far off, since the energy then changes little with the gaps between them and no potential has dispersion."], "values": {"volume": 44.11}, "vCPU_hours": 0.71, "longest_run": "The learned potentials MACE-MPA-0, PET-MAD, PET-OMat and PET-OMATPES, relaxation in each (30 atoms): 85 s on 4 vCPUs (Intel Xeon)", "time_is_shared_with": ["PET-MAD", "PET-OMat"]}, {"method": "PET-MAD (a learned potential that was trained on r²SCAN), at its own relaxed structure and not DFT's", "program": "UPET 0.3.1; MACE 0.3.16; ASE 3.30", "calculation": "a look by learned potentials", "notes": ["If its parts are held together only weakly, the volume can be far off, since the energy then changes little with the gaps between them and no potential has dispersion."], "values": {"volume": 40.62}, "vCPU_hours": 0.71, "longest_run": "The learned potentials MACE-MPA-0, PET-MAD, PET-OMat and PET-OMATPES, relaxation in each (30 atoms): 85 s on 4 vCPUs (Intel Xeon)", "time_is_shared_with": ["PET-OMat", "MACE-MPA-0"]}, {"method": "PET-OMat (a learned potential that was trained on PBE), at its own relaxed structure and not DFT's", "program": "UPET 0.3.1; MACE 0.3.16; ASE 3.30", "calculation": "a look by learned potentials", "qualified_as": {"volume": "in space group P6_3/mcm"}, "notes": ["If its parts are held together only weakly, the volume can be far off, since the energy then changes little with the gaps between them and no potential has dispersion."], "values": {"volume": 51.19}, "vCPU_hours": 0.71, "longest_run": "The learned potentials MACE-MPA-0, PET-MAD, PET-OMat and PET-OMATPES, relaxation in each (30 atoms): 85 s on 4 vCPUs (Intel Xeon)", "time_is_shared_with": ["PET-MAD", "MACE-MPA-0"]}], "the local density approximation": [{"method": "LDA", "program": "our DFT code", "values": {"volume": 34.69}, "vCPU_hours": 0.66, "longest_run": "Our DFT code, LDA relaxation (16 atoms, 64 k-points, 7 steps): 28 s on 16 vCPUs (Intel Xeon)"}], "GGAs": [{"method": "BLYP", "program": "our DFT code", "caution": "Some of these results are doubtful; see the notes after them.", "values": {"volume": 124.76, "a": 6.887, "b": 22.413, "c": 12.932}, "vCPU_hours": 1.2, "longest_run": "Our DFT code, BLYP relaxation (16 atoms, 36 k-points, 25 steps): 3.1 min on 16 vCPUs (Intel Xeon)"}, {"method": "PBE", "program": "VASP 6.6.1", "values": {"volume": 48.52, "a": 6.689, "b": 14.145, "c": 8.205}}, {"method": "PBE", "program": "our DFT code", "values": {"volume": 48.33, "a": 6.681, "b": 14.124, "c": 8.194}, "vCPU_hours": 0.38, "longest_run": "Our DFT code, PBE relaxation (16 atoms, 24 k-points, 5 steps): 30 s on 4 vCPUs (AMD EPYC)"}, {"method": "PBEsol", "program": "our DFT code", "values": {"volume": 37.45}, "vCPU_hours": 0.7, "longest_run": "Our DFT code, PBEsol single point (16 atoms, 18 k-points, spin-polarised): 34 s on 4 vCPUs (AMD EPYC)"}, {"method": "PBEsol", "program": "VASP 6.6.1", "values": {"volume": 37.38}}, {"method": "revPBE", "program": "our DFT code", "caution": "Some of these results are doubtful; see the notes after them.", "values": {"volume": 71.69, "a": 6.763, "b": 17.097, "c": 9.92}, "vCPU_hours": 0.53, "longest_run": "Our DFT code, revPBE single point (16 atoms, 18 k-points, spin-polarised): 36 s on 4 vCPUs (AMD EPYC)"}, {"method": "RPBE", "program": "our DFT code", "caution": "Some of these results are doubtful; see the notes after them.", "values": {"volume": 61.11, "a": 6.781, "b": 15.777, "c": 9.139}, "vCPU_hours": 0.5, "longest_run": "Our DFT code, RPBE relaxation (16 atoms, 36 k-points, 10 steps): 25 s on 16 vCPUs (AMD EPYC)"}], "GGAs with dispersion forces": [{"method": "BEEF-vdW", "program": "VASP 6.6.1", "values": {"volume": 44.42, "a": 6.735, "b": 13.507, "c": 7.813}}, {"method": "optB86b-vdW", "program": "VASP 6.6.1", "values": {"volume": 37.15, "a": 6.488, "b": 12.594, "c": 7.275}}, {"method": "optB88-vdW", "program": "VASP 6.6.1", "values": {"volume": 37.97, "a": 6.534, "b": 12.675, "c": 7.335}}, {"method": "PBE+D3", "program": "our DFT code", "values": {"volume": 36.56}, "vCPU_hours": 0.58, "longest_run": "Our DFT code, PBE+D3 single point (32 atoms, 16 k-points, spin-polarised, light settings): 23 s on 4 vCPUs (AMD EPYC)"}, {"method": "rev-vdW-DF2", "program": "VASP 6.6.1", "values": {"volume": 37.24}}, {"method": "revPBE+D3", "program": "our DFT code", "values": {"volume": 35.37}, "vCPU_hours": 0.57, "longest_run": "Our DFT code, revPBE+D3 single point (16 atoms, 18 k-points, spin-polarised): 36 s on 4 vCPUs (AMD EPYC)"}, {"method": "rVV10", "program": "VASP 6.6.1", "values": {"volume": 38.03}}, {"method": "vdW-DF-cx", "program": "VASP 6.6.1", "values": {"volume": 36.7, "a": 6.469, "b": 12.544, "c": 7.237}}, {"method": "vdW-DF2", "program": "VASP 6.6.1", "values": {"volume": 42.91, "a": 6.882, "b": 13.136, "c": 7.595}}, {"method": "vdW-DF3-opt2", "program": "VASP 6.6.1", "values": {"volume": 36.67, "a": 6.478, "b": 12.524, "c": 7.232}}], "meta-GGAs": [{"method": "LAK", "program": "VASP 6.6.1", "values": {"volume": 41.56, "a": 6.798, "b": 13.007, "c": 7.521}}, {"method": "MS2", "program": "VASP 6.6.1", "values": {"volume": 42.36, "a": 6.672, "b": 13.25, "c": 7.666}}, {"method": "revTPSS", "program": "VASP 6.6.1", "caution": "Some of these results are doubtful; see the notes after them.", "values": {"volume": 58.58, "a": 6.632, "b": 15.611, "c": 9.054}}, {"method": "r²SCAN", "program": "our DFT code", "values": {"volume": 41.76, "a": 6.697, "b": 13.134, "c": 7.595}, "vCPU_hours": 0.54, "longest_run": "Our DFT code, r²SCAN single point with band energies (16 atoms, 36 k-points, bands at 73 k-points): 38 s on 16 vCPUs (Intel Xeon)"}, {"method": "r²SCAN", "program": "VASP 6.6.1", "values": {"volume": 41.75, "a": 6.695, "b": 13.137, "c": 7.595}}, {"method": "r²SCAN", "program": "ABINIT 10.8.3", "values": {"volume": 41.73, "a": 6.695, "b": 13.13, "c": 7.595}}, {"method": "r²SCAN+D3", "program": "our DFT code", "values": {"volume": 38.85, "a": 6.639, "b": 12.729, "c": 7.355}, "vCPU_hours": 0.49, "longest_run": "Our DFT code, r²SCAN+D3 single point (16 atoms, 18 k-points, spin-polarised): 42 s on 4 vCPUs (AMD EPYC)"}, {"method": "r²SCAN+D4", "program": "our DFT code", "values": {"volume": 39.78, "a": 6.661, "b": 12.857, "c": 7.431}, "vCPU_hours": 0.48, "longest_run": "Our DFT code, r²SCAN+D4 single point (16 atoms, 18 k-points, spin-polarised): 41 s on 4 vCPUs (AMD EPYC)"}, {"method": "r²SCAN+rVV10", "program": "our DFT code", "values": {"volume": 38.38, "a": 6.627, "b": 12.664, "c": 7.317}, "vCPU_hours": 0.57, "longest_run": "Our DFT code, r²SCAN+rVV10 single point (16 atoms, 18 k-points, spin-polarised): 42 s on 4 vCPUs (AMD EPYC)"}, {"method": "r²SCAN-L", "program": "VASP 6.6.1", "values": {"volume": 41.35, "a": 6.682, "b": 13.088, "c": 7.565}}, {"method": "SCAN", "program": "VASP 6.6.1", "values": {"volume": 40.86, "a": 6.677, "b": 13.015, "c": 7.523}}], "hybrid functionals": [{"method": "B3LYP", "program": "our DFT code", "caution": "Some of these results are doubtful; see the notes after them.", "values": {"volume": 111.44, "a": 6.86, "b": 21.197, "c": 12.263}, "vCPU_hours": 7.9, "longest_run": "Our DFT code, B3LYP relaxation (16 atoms, 18 k-points, 20 steps): 11 min on 32 vCPUs (AMD EPYC)"}, {"method": "HSE06", "program": "our DFT code", "values": {"volume": 46.45, "a": 6.705, "b": 13.815, "c": 8.024}, "vCPU_hours": 2.0, "longest_run": "Our DFT code, HSE06 relaxation (16 atoms, 18 k-points, 8 steps): 92 s on 32 vCPUs (AMD EPYC)"}, {"method": "HSE06", "program": "VASP 6.6.1", "values": {"volume": 45.87, "a": 6.706, "b": 13.702, "c": 7.987}}, {"method": "HSE06+D3", "program": "our DFT code", "values": {"volume": 35.72, "a": 6.544, "b": 12.296, "c": 7.104}, "vCPU_hours": 2.8, "longest_run": "Our DFT code, HSE06+D3 relaxation (16 atoms, 18 k-points, 7 steps): 3.2 min on 32 vCPUs (Intel Xeon)"}, {"method": "HSEsol", "program": "our DFT code", "values": {"volume": 39.38, "a": 6.609, "b": 12.838, "c": 7.426}, "vCPU_hours": 5.5, "longest_run": "Our DFT code, HSEsol relaxation (16 atoms, 18 k-points, 7 steps): 7.9 min on 32 vCPUs (AMD EPYC)"}, {"method": "PBE0", "program": "our DFT code", "values": {"volume": 46.6, "a": 6.716, "b": 13.821, "c": 8.032}, "vCPU_hours": 2.9, "longest_run": "Our DFT code, PBE0 relaxation (16 atoms, 18 k-points, 8 steps): 2.3 min on 32 vCPUs (AMD EPYC)"}, {"method": "r²SCAN0", "program": "our DFT code", "values": {"volume": 41.64, "a": 6.716, "b": 13.096, "c": 7.575}, "vCPU_hours": 2.7, "longest_run": "Our DFT code, r²SCAN0 single point with band energies (16 atoms, 24 k-points, bands at 2 k-points): 97 s on 32 vCPUs (AMD EPYC)"}, {"method": "r²SCANh", "program": "our DFT code", "values": {"volume": 41.72, "a": 6.707, "b": 13.118, "c": 7.587}, "vCPU_hours": 1.8, "longest_run": "Our DFT code, r²SCANh relaxation (16 atoms, 18 k-points, 6 steps): 69 s on 32 vCPUs (AMD EPYC)"}]}, "without_a_value": [{"methods": ["AM05 in VASP", "OFR2 in VASP"], "why": "It gave no result. The electrons did not reach self-consistency."}], "notes_on_the_results": {"notes_on_several_methods": [{"methods": ["LDA", "PBEsol", "PBE+D3", "rev-vdW-DF2", "revPBE+D3", "rVV10"], "note": "Its relaxed structure has space group P6_3/mcm."}, {"methods": ["BLYP", "revPBE", "RPBE", "revTPSS", "B3LYP"], "note": "Its relaxation moved far from the starting structure, so its bonding may differ from the real crystal's."}, {"methods": ["BLYP", "revPBE", "RPBE", "revTPSS", "B3LYP"], "note": "Its layers, chains or molecules are all but unbound in this functional, so its volume probably depends on where the relaxation stopped."}, {"methods": ["optB86b-vdW", "optB88-vdW", "vdW-DF-cx", "vdW-DF3-opt2"], "note": "Its relaxed structure has space group P6_3/mcm, to within 0.1 Å."}]}}